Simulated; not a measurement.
{"material": "amorphous Zr₀.₇Mg₀.₃O₁.₇ on 4H-SiC", "family": "amorphous insulators on GaN and silicon carbide", "design": {"channel": "4H-SiC", "host": "Zr", "guest": "Mg", "share": 0.3, "nitrogen": 0}, "what": "one cell of amorphous Zr₀.₇Mg₀.₃O₁.₇", "formula": "Mg12Zr28O68", "method": "Quenched from the melt with the learned potential PET-MAD, which also gave the vibrations, and relaxed with its cell in r²SCAN (our DFT code). The gap with vibrations is from one snapshot, so its difference from the gap at rest is noisy. A gap is at Γ. It passes over one filled level for every 20 anions, and up to as many empty ones that are spread over fewer than ten atoms. The optical permittivity is from r²SCAN in VASP.", "check_against_measurements": {"summary": "Barriers for holes were compared with 18 photoemission values from three groups, mostly of simple oxides on GaN. A change of insulator within one group's values was 0.63 eV off, against 1.03 eV for predicting no change, but among the metal oxides alone it was hardly better than predicting no change. Barriers for electrons failed the same check (1.6 eV off, no better than no change), and oxynitrides, the interface's own dipole and the other properties are unchecked.", "properties": {"barrier for holes": {"bar": "missed, with an error in a change of 0.63 eV, where 0.5 was allowed and predicting no change gives 1.03", "least_change_taken_as_resolved": "0.65 eV"}}, "failed": {"barrier for electrons": "an error in a change of 1.63 eV, against a bar of 0.50 and 1.60 for predicting no change"}}, "known_limit": "Against 12 measured cases on GaN and SiC, ten of this method's conduction edges were within about 0.8 eV, as often high as low. MgO's was about 3 eV too low, and that of an oxide of Al and Ti 1.5 eV too high. So a change in the barrier for electrons between insulators was no better than predicting none.", "caveats": ["By our own rule, a cell is partly crystallised if its cations' strongest Bragg peak is over half a perfect crystal's. Glassy ones have 0.15 to 0.4 of it, and some lie between.", "The hybrid's gaps of these glasses can miss those of real films by about 2 eV either way. Silica's is 9.9 eV against a measured 8.9 (Afanas'ev and Stesmans, 2000), and MgO's barriers on GaN are 2.3 eV for holes and 0.1 for electrons, against a measured 1.2 and 2.8 (Supardan and colleagues, 2019)."], "quench_ps": 13.8, "partly_crystallised": false, "density_g_cm3": 4.61, "optical_permittivity_zz": 3.971, "gap_ev": {"r2scan": 4.582, "hse06": 5.668, "dielectric_dependent_pbe0": 6.452, "dielectric_dependent_pbe0_with_vibrations": 5.858}, "cations": {"Mg": {"anions_around": 4.5, "median_bond_angstrom": 2.016}, "Zr": {"anions_around": 6.214, "median_bond_angstrom": 2.115}}, "largest_force_left_ev_angstrom": 0.054, "structure_from_learned_potential": {"lattice_angstrom": [[11.251, 0.0, 0.0], [0.0, 11.251, 0.0], [0.0, 0.0, 11.251]], "sites_fractional": [["O", 0.4711, 0.2113, 0.3285], ["O", 0.4387, 0.9655, 0.371], ["O", 0.2031, 0.4331, 0.8936], ["O", 0.6917, 0.1136, 0.7373], ["O", 0.8244, 0.2914, 0.6537], ["O", 0.1644, 0.7491, 0.1257], ["Zr", 0.2794, 0.9634, 0.297], ["Zr", 0.8359, 0.8306, 0.3315], ["Zr", 0.5188, 0.3161, 0.4641], ["O", 0.0905, 0.6591, 0.7837], ["Zr", 0.6692, 0.7283, 0.0946], ["O", 0.6663, 0.1649, 0.4545], ["O", 0.3374, 0.7621, 0.2903], ["Zr", 0.1414, 0.7039, 0.3054], ["Zr", 0.9572, 0.1751, 0.0494], ["O", 0.1166, 0.3441, 0.4632], ["Mg", 0.9383, 0.5568, 0.1874], ["Zr", 0.4433, 0.9885, 0.9959], ["O", 0.8877, 0.5187, 0.5704], ["O", 0.6368, 0.5615, 0.6164], ["Mg", 0.6773, 0.7522, 0.5751], ["Mg", 0.4455, 0.9031, 0.6797], ["Zr", 0.6959, 0.9312, 0.7831], ["O", 0.5151, 0.9821, 0.824], ["O", 0.5887, 0.3869, 0.0917], ["O", 0.2369, 0.3342, 0.2648], ["Zr", 0.3438, 0.7336, 0.1007], ["O", 0.3457, 0.3215, 0.0458], ["O", 0.5148, 0.0841, 0.1415], ["O", 0.5116, 0.7406, 0.5026], ["Mg", 0.3636, 0.2215, 0.191], ["O", 0.7973, 0.5932, 0.0993], ["O", 0.0469, 0.5191, 0.0524], ["O", 0.7161, 0.1689, 0.228], ["Zr", 0.7934, 0.1162, 0.5822], ["O", 0.1672, 0.9891, 0.6606], ["Mg", 0.1374, 0.911, 0.0521], ["O", 0.8037, 0.8339, 0.1542], ["O", 0.9132, 0.2228, 0.4588], ["Mg", 0.9751, 0.3505, 0.5766], ["O", 0.818, 0.3175, 0.051], ["O", 0.7875, 0.0968, 0.0013], ["O", 0.5785, 0.3127, 0.6381], ["Zr", 0.6607, 0.2046, 0.0598], ["Zr", 0.5229, 0.1826, 0.7639], ["Mg", 0.8419, 0.9309, 0.0159], ["Mg", 0.783, 0.5385, 0.4289], ["O", 0.9641, 0.2165, 0.2292], ["O", 0.2264, 0.1156, 0.228], ["O", 0.3258, 0.5108, 0.5896], ["Zr", 0.048, 0.9478, 0.5188], ["O", 0.5359, 0.1653, 0.9411], ["Zr", 0.0352, 0.6158, 0.604], ["Zr", 0.7215, 0.4266, 0.7003], ["O", 0.6686, 0.4014, 0.3805], ["O", 0.0746, 0.4492, 0.6935], ["O", 0.9525, 0.0545, 0.6367], ["O", 0.4425, 0.5674, 0.8097], ["O", 0.3025, 0.9295, 0.1191], ["O", 0.4221, 0.081, 0.6419], ["O", 0.1697, 0.0871, 0.4462], ["O", 0.9948, 0.0041, 0.074], ["Zr", 0.2078, 0.4408, 0.1045], ["Mg", 0.5639, 0.4751, 0.2505], ["O", 0.5867, 0.7838, 0.7234], ["O", 0.7317, 0.9294, 0.6068], ["O", 0.7633, 0.7091, 0.4326], ["O", 0.6578, 0.9026, 0.3294], ["O", 0.508, 0.8228, 0.1279], ["Zr", 0.1101, 0.2197, 0.3308], ["O", 0.8713, 0.9287, 0.8397], ["Mg", 0.2325, 0.7734, 0.8119], ["Zr", 0.4479, 0.6268, 0.6387], ["O", 0.632, 0.3855, 0.8576], ["O", 0.2114, 0.546, 0.2569], ["Zr", 0.4612, 0.4391, 0.9416], ["O", 0.1149, 0.2823, 0.0548], ["O", 0.1966, 0.2378, 0.7261], ["O", 0.1467, 0.6033, 0.4661], ["O", 0.5909, 0.6456, 0.2464], ["Zr", 0.0318, 0.0013, 0.7989], ["O", 0.3556, 0.5546, 0.0559], ["O", 0.1302, 0.8874, 0.8847], ["Zr", 0.8162, 0.2864, 0.3285], ["O", 0.4379, 0.4552, 0.3721], ["Zr", 0.7433, 0.4683, 0.9878], ["O", 0.6731, 0.8359, 0.9478], ["O", 0.1445, 0.8724, 0.3743], ["O", 0.0468, 0.1554, 0.886], ["O", 0.905, 0.9722, 0.4107], ["O", 0.9669, 0.7009, 0.288], ["Zr", 0.2619, 0.1429, 0.5974], ["Zr", 0.225, 0.2366, 0.9118], ["Zr", 0.0424, 0.5129, 0.8659], ["Mg", 0.5272, 0.7191, 0.8732], ["O", 0.0034, 0.7888, 0.5787], ["Mg", 0.2597, 0.4065, 0.7152], ["O", 0.3064, 0.0833, 0.9395], ["O", 0.8531, 0.49, 0.8412], ["O", 0.3942, 0.3153, 0.8155], ["O", 0.8848, 0.4481, 0.3093], ["O", 0.5995, 0.597, 0.9787], ["Zr", 0.2599, 0.451, 0.4206], ["Zr", 0.5867, 0.0711, 0.3153], ["O", 0.3419, 0.7655, 0.6799], ["Zr", 0.5156, 0.7845, 0.3355], ["O", 0.3406, 0.2893, 0.5171], ["O", 0.3756, 0.7997, 0.9335]]}, "structure_after_r2scan": {"lattice_angstrom": [[11.004, -0.112, 0.122], [-0.112, 11.193, 0.1], [0.122, 0.1, 11.508]], "sites_fractional": [["O", 0.468, 0.214, 0.3312], ["O", 0.437, 0.9637, 0.3698], ["O", 0.2097, 0.428, 0.889], ["O", 0.694, 0.1137, 0.737], ["O", 0.8251, 0.2911, 0.651], ["O", 0.1584, 0.7537, 0.134], ["Zr", 0.2761, 0.9604, 0.2977], ["Zr", 0.835, 0.8345, 0.3223], ["Zr", 0.5221, 0.3159, 0.4658], ["O", 0.0965, 0.6563, 0.7846], ["Zr", 0.6634, 0.7277, 0.0898], ["O", 0.6683, 0.1681, 0.4497], ["O", 0.3353, 0.7595, 0.2945], ["Zr", 0.1367, 0.6994, 0.31], ["Zr", 0.9572, 0.1748, 0.0559], ["O", 0.1209, 0.338, 0.4683], ["Mg", 0.9381, 0.5608, 0.1775], ["Zr", 0.4487, 0.9842, 0.9975], ["O", 0.8879, 0.5179, 0.5682], ["O", 0.6356, 0.5646, 0.6183], ["Mg", 0.6824, 0.7564, 0.5751], ["Mg", 0.4495, 0.9047, 0.6697], ["Zr", 0.6933, 0.9319, 0.7839], ["O", 0.5071, 0.9812, 0.8167], ["O", 0.5899, 0.3886, 0.0881], ["O", 0.2348, 0.3323, 0.2669], ["Zr", 0.3397, 0.7328, 0.1085], ["O", 0.3477, 0.32, 0.0471], ["O", 0.5114, 0.0906, 0.143], ["O", 0.5101, 0.7501, 0.5065], ["Mg", 0.3626, 0.2193, 0.1919], ["O", 0.7953, 0.5936, 0.0922], ["O", 0.0517, 0.5194, 0.0478], ["O", 0.7154, 0.1795, 0.2251], ["Zr", 0.793, 0.117, 0.5801], ["O", 0.1689, 0.9801, 0.6598], ["Mg", 0.1399, 0.9172, 0.0519], ["O", 0.801, 0.8309, 0.1484], ["O", 0.9169, 0.2223, 0.4557], ["Mg", 0.9789, 0.348, 0.5775], ["O", 0.8224, 0.3214, 0.0406], ["O", 0.7871, 0.0973, 0.0071], ["O", 0.5807, 0.3118, 0.6366], ["Zr", 0.659, 0.2076, 0.0584], ["Zr", 0.5226, 0.1788, 0.7644], ["Mg", 0.8417, 0.9331, 0.0145], ["Mg", 0.7961, 0.5451, 0.421], ["O", 0.964, 0.2184, 0.2307], ["O", 0.2191, 0.1127, 0.2322], ["O", 0.3256, 0.5119, 0.5874], ["Zr", 0.0452, 0.9407, 0.523], ["O", 0.5441, 0.1547, 0.9381], ["Zr", 0.0401, 0.612, 0.6099], ["Zr", 0.7252, 0.4298, 0.6968], ["O", 0.673, 0.4068, 0.3794], ["O", 0.076, 0.445, 0.695], ["O", 0.9545, 0.0565, 0.6348], ["O", 0.4359, 0.5668, 0.8087], ["O", 0.3047, 0.9299, 0.1241], ["O", 0.4269, 0.0829, 0.635], ["O", 0.1713, 0.0821, 0.4499], ["O", 0.9931, 0.0039, 0.0847], ["Zr", 0.2079, 0.4375, 0.1076], ["Mg", 0.5682, 0.4737, 0.2482], ["O", 0.5921, 0.7813, 0.7255], ["O", 0.7288, 0.935, 0.6069], ["O", 0.7548, 0.7141, 0.4259], ["O", 0.6589, 0.909, 0.3227], ["O", 0.5062, 0.8253, 0.132], ["Zr", 0.1054, 0.2146, 0.3381], ["O", 0.8703, 0.93, 0.841], ["Mg", 0.2316, 0.7779, 0.8178], ["Zr", 0.4487, 0.6281, 0.6404], ["O", 0.6313, 0.3903, 0.8542], ["O", 0.2095, 0.5457, 0.2561], ["Zr", 0.458, 0.4422, 0.9392], ["O", 0.1159, 0.2819, 0.0535], ["O", 0.1994, 0.2271, 0.7289], ["O", 0.1456, 0.6004, 0.4669], ["O", 0.5873, 0.6468, 0.243], ["Zr", 0.0345, 0.0054, 0.7964], ["O", 0.3524, 0.5557, 0.0551], ["O", 0.1245, 0.8903, 0.8881], ["Zr", 0.8169, 0.2885, 0.3295], ["O", 0.4411, 0.4554, 0.3723], ["Zr", 0.7445, 0.4712, 0.9804], ["O", 0.658, 0.847, 0.9501], ["O", 0.1405, 0.8659, 0.3804], ["O", 0.0466, 0.152, 0.8925], ["O", 0.9073, 0.9682, 0.4113], ["O", 0.959, 0.6968, 0.2878], ["Zr", 0.2625, 0.1399, 0.5961], ["Zr", 0.2279, 0.2332, 0.9137], ["Zr", 0.0482, 0.5079, 0.866], ["Mg", 0.5177, 0.7197, 0.8711], ["O", 0.9942, 0.782, 0.5873], ["Mg", 0.2632, 0.4003, 0.7126], ["O", 0.3067, 0.0791, 0.9463], ["O", 0.8564, 0.4946, 0.8349], ["O", 0.397, 0.3095, 0.819], ["O", 0.8932, 0.4498, 0.3039], ["O", 0.5968, 0.5998, 0.9729], ["Zr", 0.2616, 0.4507, 0.4195], ["Zr", 0.5846, 0.0767, 0.3131], ["O", 0.344, 0.7658, 0.6881], ["Zr", 0.5177, 0.784, 0.3386], ["O", 0.3428, 0.2918, 0.5216], ["O", 0.3711, 0.7993, 0.9418]]}, "run_times": ["r²SCAN and HSE06 on the channel's crystal in our DFT code (8 atoms): 8 s on 16 vCPUs (Intel Xeon).", "melt, quench and vibrations of the glass with PET-MAD, 6 runs (108 atoms): 1,157 to 1,258 s each on 4 vCPUs (Intel Xeon).", "r²SCAN relaxation of the glass in our DFT code, 6 runs (108 atoms): 94 to 515 s each on 16 vCPUs (AMD EPYC, Intel Xeon).", "levels of the glass in our DFT code, once with HSE06 and twice with dielectric-dependent PBE0, 6 runs (108 atoms): 250 to 481 s each on 16 vCPUs (AMD EPYC).", "melt and quench of the insulator on the channel with PET-MAD, 10 runs (280 atoms): 632 to 1,877 s each on 16 vCPUs (AMD EPYC, Intel Xeon).", "r²SCAN relaxation of the stack in our DFT code, 10 runs (376 atoms): 176 to 537 s each on 16 vCPUs (AMD EPYC, Intel Xeon)."]}